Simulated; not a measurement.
{"formula": "NaAs", "space_group": "P2_1/c", "property": "infrared spectrum", "method": {"name": "r²SCAN, from the harmonic vibrations at Γ and the Born charges", "program": "dft", "known_error": "In our tests of r²SCAN on 200 measured infrared and Raman lines of 41 crystals, half of the frequencies were within 1.6% and nine in ten within 7%, soft ones worst, but no intensity was compared with a measurement."}, "notes": ["By symmetry, the optical modes are 12Ag + 12Bg, seen in Raman spectra alone; and 11Au + 10Bu, seen in infrared spectra alone.", "Only a few kinds of bond are examined in naming a mode's motion, so it may also stretch others.", "The lines are at their harmonic, transverse frequencies. Stability away from Γ wasn't calculated. Intensities are areas, averaged over directions and for a mole of the formula as it's written. A relative one has the largest as 100, and is null where symmetry forbids the line. Brackets give the direction of the field that is absorbed. Only the main shares of the kinetic energy are given."], "caution": "Some of these results are doubtful; see the notes after them.", "values": {"infrared_active_lines": 21, "strongest_line_cm-1": 131, "its_intensity_km_per_mol": 50.6, "total_intensity_km_per_mol": 234, "highest_polar_longitudinal_frequency_cm-1": 233, "lines": [{"frequency_cm-1": 47, "symmetry": "Ag", "relative_intensity": null, "raman_active": true, "kinetic_energy": "As 87%"}, {"frequency_cm-1": 50, "symmetry": "Bg", "relative_intensity": null, "raman_active": true, "kinetic_energy": "As 87%"}, {"frequency_cm-1": 60, "symmetry": "Au (∥ b)", "relative_intensity": 4, "raman_active": false, "kinetic_energy": "As 93%"}, {"frequency_cm-1": 67, "symmetry": "Ag", "relative_intensity": null, "raman_active": true, "kinetic_energy": "As 79%, Na 21%"}, {"frequency_cm-1": 82, "symmetry": "Bg", "relative_intensity": null, "raman_active": true, "kinetic_energy": "As 97%"}, {"frequency_cm-1": 94, "symmetry": "Au (∥ b)", "relative_intensity": 5, "raman_active": false, "kinetic_energy": "Na 91%"}, {"frequency_cm-1": 95, "symmetry": "Bu (⊥ b)", "relative_intensity": 12, "raman_active": false, "kinetic_energy": "Na 57%, As 43%"}, {"frequency_cm-1": 97, "symmetry": "Ag", "relative_intensity": null, "raman_active": true, "kinetic_energy": "Na 53%, As 47%"}, {"frequency_cm-1": 104, "symmetry": "Bg", "relative_intensity": null, "raman_active": true, "kinetic_energy": "As 74%, Na 26%"}, {"frequency_cm-1": 105, "symmetry": "Ag", "relative_intensity": null, "raman_active": true, "kinetic_energy": "As 80%, Na 20%"}, {"frequency_cm-1": 108, "symmetry": "Bu (⊥ b)", "relative_intensity": 47, "raman_active": false, "kinetic_energy": "As 50%, Na 50%"}, {"frequency_cm-1": 108, "symmetry": "Au (∥ b)", "relative_intensity": 1, "raman_active": false, "kinetic_energy": "As 91%"}, {"frequency_cm-1": 114, "symmetry": "Bu (⊥ b)", "relative_intensity": 30, "raman_active": false, "kinetic_energy": "As 55%, Na 45%"}, {"frequency_cm-1": 116, "symmetry": "Bg", "relative_intensity": null, "raman_active": true, "kinetic_energy": "As 54%, Na 46%"}, {"frequency_cm-1": 126, "symmetry": "Bg", "relative_intensity": null, "raman_active": true, "kinetic_energy": "Na 98%"}, {"frequency_cm-1": 128, "symmetry": "Au (∥ b)", "relative_intensity": 4, "raman_active": false, "kinetic_energy": "Na 93%"}, {"frequency_cm-1": 129, "symmetry": "Ag", "relative_intensity": null, "raman_active": true, "kinetic_energy": "Na 91%"}, {"frequency_cm-1": 131, "symmetry": "Bu (⊥ b)", "relative_intensity": 100, "raman_active": false, "kinetic_energy": "Na 78%, As 22%"}, {"frequency_cm-1": 133, "symmetry": "Bg", "relative_intensity": null, "raman_active": true, "kinetic_energy": "Na 96%"}, {"frequency_cm-1": 137, "symmetry": "Ag", "relative_intensity": null, "raman_active": true, "kinetic_energy": "Na 76%, As 24%"}, {"frequency_cm-1": 137, "symmetry": "Au (∥ b)", "relative_intensity": 1, "raman_active": false, "kinetic_energy": "As 64%, Na 36%"}, {"frequency_cm-1": 140, "symmetry": "Ag", "relative_intensity": null, "raman_active": true, "kinetic_energy": "Na 91%"}, {"frequency_cm-1": 142, "symmetry": "Bg", "relative_intensity": null, "raman_active": true, "kinetic_energy": "Na 70%, As 30%"}, {"frequency_cm-1": 149, "symmetry": "Bu (⊥ b)", "relative_intensity": 19, "raman_active": false, "kinetic_energy": "Na 81%, As 19%"}, {"frequency_cm-1": 155, "symmetry": "Au (∥ b)", "relative_intensity": 2, "raman_active": false, "kinetic_energy": "Na 65%, As 35%"}, {"frequency_cm-1": 157, "symmetry": "Ag", "relative_intensity": null, "raman_active": true, "kinetic_energy": "As 59%, Na 41%"}, {"frequency_cm-1": 158, "symmetry": "Bu (⊥ b)", "relative_intensity": 45, "raman_active": false, "kinetic_energy": "Na 94%"}, {"frequency_cm-1": 161, "symmetry": "Au (∥ b)", "relative_intensity": 20, "raman_active": false, "kinetic_energy": "Na 86%"}, {"frequency_cm-1": 162, "symmetry": "Bg", "relative_intensity": null, "raman_active": true, "kinetic_energy": "Na 82%, As 18%"}, {"frequency_cm-1": 168, "symmetry": "Au (∥ b)", "relative_intensity": 92, "raman_active": false, "kinetic_energy": "Na 77%, As 23%"}, {"frequency_cm-1": 171, "symmetry": "Ag", "relative_intensity": null, "raman_active": true, "kinetic_energy": "Na 81%, As 19%"}, {"frequency_cm-1": 172, "symmetry": "Au (∥ b)", "relative_intensity": 24, "raman_active": false, "kinetic_energy": "Na 91%"}, {"frequency_cm-1": 174, "symmetry": "Bu (⊥ b)", "relative_intensity": 25, "raman_active": false, "kinetic_energy": "Na 64%, As 36%"}, {"frequency_cm-1": 182, "symmetry": "Bg", "relative_intensity": null, "raman_active": true, "kinetic_energy": "Na 76%, As 24%"}, {"frequency_cm-1": 185, "symmetry": "Bg", "relative_intensity": null, "raman_active": true, "kinetic_energy": "Na 72%, As 28%"}, {"frequency_cm-1": 186, "symmetry": "Bu (⊥ b)", "relative_intensity": 11, "raman_active": false, "kinetic_energy": "Na 67%, As 33%"}, {"frequency_cm-1": 189, "symmetry": "Ag", "relative_intensity": null, "raman_active": true, "kinetic_energy": "Na 84%, As 16%"}, {"frequency_cm-1": 204, "symmetry": "Au (∥ b)", "relative_intensity": 0, "raman_active": false, "kinetic_energy": "As 87%", "motion": "stretches As–As"}, {"frequency_cm-1": 210, "symmetry": "Ag", "relative_intensity": null, "raman_active": true, "kinetic_energy": "As 86%", "motion": "stretches As–As"}, {"frequency_cm-1": 219, "symmetry": "Bg", "relative_intensity": null, "raman_active": true, "kinetic_energy": "As 89%", "motion": "stretches As–As"}, {"frequency_cm-1": 219, "symmetry": "Bu (⊥ b)", "relative_intensity": 6, "raman_active": false, "kinetic_energy": "As 89%", "motion": "stretches As–As"}, {"frequency_cm-1": 223, "symmetry": "Au (∥ b)", "relative_intensity": 0, "raman_active": false, "kinetic_energy": "As 92%", "motion": "stretches As–As"}, {"frequency_cm-1": 223, "symmetry": "Ag", "relative_intensity": null, "raman_active": true, "kinetic_energy": "As 87%", "motion": "stretches As–As"}, {"frequency_cm-1": 230, "symmetry": "Bu (⊥ b)", "relative_intensity": 12, "raman_active": false, "kinetic_energy": "As 94%", "motion": "stretches As–As"}, {"frequency_cm-1": 231, "symmetry": "Bg", "relative_intensity": null, "raman_active": true, "kinetic_energy": "As 93%", "motion": "stretches As–As"}]}, "structure": {"cell": {"a": 6.226, "b": 5.848, "c": 11.52, "beta": 116.74}, "sites": [["Na", "4e", 0.2193, 0.11, 0.3301], ["Na", "4e", 0.2348, 0.6627, 0.5323], ["As", "4e", 0.3138, 0.161, 0.619], ["As", "4e", 0.3188, 0.6068, 0.2888]], "relaxed_in": "r²SCAN", "starting_structure": "a calculated one from the Materials Project"}, "ground_state": {"method": "r²SCAN", "program": "dft", "energy_above_hull_meV_per_atom": 0, "magnetic_order": "none"}, "notes_on_the_results": {"notes": ["The second strongest line, at 168 cm⁻¹, is 92% as strong as the strongest, so a small error could make them change places.", "The Born charges, as means over directions and each element's atoms, are 1.16 for Na and −1.16 for As. A line's dipole needn't follow from the mean Born charges, since their principal values run from −1.58 to −0.56 for As.", "The remaining notes are on the crystal's structure and ground state.", "At its size, the gap in r²SCAN is typically 20 to 40% too narrow, by our tests, and can be under half the real one."]}, "run_times": {"this_property": ["r²SCAN DFPT Γ-point phonons, permittivity and Born charges with their ground state (16 atoms, 60 k-points, further k-points of its own for the field's response): 2.1 min on 16 vCPUs (AMD EPYC)."]}}